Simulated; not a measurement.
{"step": "SiHCl3* → SiCl3* + H*", "covered_by": "(EtCp)*, 3 in the cell, or 1.9 a nm²", "abbreviations": {"EtCp": "ethylcyclopentadienyl, C7H9"}, "face": "NiSi(111)", "about": "Part of a network of reactions for the thermal atomic layer deposition of NiSi on itself. The slab was cut from the crystal at rev-vdW-DF2's lattice (a = 5.156, b = 3.364, c = 5.600 Å), and is 8.2 Å thick, with its lowest 57% of atoms held and Ni and Si outermost. In rev-vdW-DF2 it had the lowest surface energy, by only 1 to 3%, of 39 endings of 9 low-index faces that aren't polar, each in its smallest cell, at chemical potentials midway between those of the film's equilibria with its two neighbouring solids. In rev-vdW-DF2's tests of this slab with Cl, CO and an adatom, a finer k-mesh than the energies' moved an energy of adsorption by up to 0.01 eV (0.8%), a wider cell (where the site was the same) by 0.009 eV (0.7%), and more held layers by 0.03 eV (2.3%), where the percentages are of those energies' mean size.", "method": "Plane-wave PAW DFT in our DFT code. rev-vdW-DF2 made the structures and vibrations, from starts that learned potentials proposed, and r²SCAN+rVV10, optB88-vdW and RPBE are single points on those structures. optB88-vdW is close kin to rev-vdW-DF2, so their agreement shows little. RPBE has no dispersion, so it binds large fragments too weakly, to the slab and to each other. A star marks what is adsorbed. Energies are electronic, with no zero-point energy unless they say so. PET-MAD ran with D3 dispersion. The slab is Ni56Si64, with its lowest 68 atoms held, in a cell of 1.54 nm² by 27.5 Å, with a dipole correction. Its k-mesh is 2×2 shifted for structures and 3×3 shifted for energies, which are extrapolated from a Gaussian smearing of 0.2 eV. Each energy had a search for lower electronic states. rev-vdW-DF2's also tested for a magnet, and the other methods have spin only where it found one. In a bond or a structure the slab's atoms are marked (s) and the layer's (l), and z is from the slab's highest atom under the layer alone. Atoms count as bonded within 1.22 times the sum of their covalent radii plus 0.1 Å, and hollows of different stacking aren't told apart. Wavenumbers are with the slab held still, so by the reduced mass the stretch of a bond to one of its atoms is too low, by up to about half where that atom is much the lighter. The layer is held still too, so the stretch of a heavy atom's bond to one of its light atoms can be several times too low. The layer's copies are spectators, and whatever the equation names is added to them. Every structure has that same count, which stay whole on the slab but are arranged anew, and its energy is taken against the layer alone, as its own search arranged it, which needn't be the lowest way. What is added can squeeze the spectators into the rest of a small cell, which can cost more than on a wide face at this coverage. Only a metal atom that is added, bare or in a complex, may bond to spectators, and not if one of its ligands is their like. Any other bond to one counts as another species, and so as another step. Whether such a layer would form, or last at a process's temperature, isn't tested here. Each reactant and product is at its lowest found, in a cell of its own with the whole layer. But SiHCl3* was sought by landing the free molecule, so a lower form may lie behind a barrier. A path may pass through such a form, and the values still count from the given one.", "the_layer_alone_in_rev-vdW-DF2": {"copies_by_their_bonds": {"C to 1 Si (×3)": 3}}, "search": "The learned potential PET-MAD began 18 scans and 40 guesses with the bonds half made, tried tops in 80 further arrangements of the spectators, and refined the lowest. DFT tried 2 of its lowest paths, and a lower one may exist. Moves between sites, of the spectators too, are taken to be faster than the step.", "known_errors": ["Against 15 barriers of small molecules on Ru, Rh, Ir and NiAl, derived from measurements (three are those of functionals that match molecular beams, one of them RPBE), the mean absolute error was 0.41 eV (46% of the mean size) in rev-vdW-DF2, 0.50 (55%) in r²SCAN+rVV10, 0.35 (39%) in optB88-vdW and 0.16 (18%) in RPBE. On average rev-vdW-DF2 put the 7 from the gas 0.56 eV (77%) too low, the 5 splittings on the surface 0.29 eV (31%) too low and the 3 recombinations 0.28 eV (22%) too high. In rev-vdW-DF2, 29 differences between them of over 0.2 eV (0.87 on average) were 58% off, and 86% had the right sign. So rev-vdW-DF2 missed our pass mark (0.2 eV and 25%, with differences under 50% off and 85% right in sign). RPBE met it. Trends between faces are barely tested. No measured case had a halogen, a precursor or a large ligand, or was on Mo or a silicide.", "That check is of clean faces. Among spectators only two values were checked, water's binding among O on Ru and CO's barrier to burning among O on Rh (with 0.44 of a layer, against the measured 0.5), and the mean absolute error was 0.18 eV (20% of the mean size) in rev-vdW-DF2, 0.33 (37%) in r²SCAN+rVV10, 0.18 (21%) in optB88-vdW and 0.27 (30%) in RPBE. These are too few for a pass.", "A lower arrangement may exist. A fragment that is no step's reactant has seldom had such a start.", "Of 161 random states and tops on covered faces, a search twice as long from another seed found one lower by over 0.1 eV for 29 (18%), by 1.12 eV at most, and only a higher one for 25. It found one for 1 of the 2 that had none.", "In 14 random cases with no spin in the narrower cells, VASP's r²SCAN+rVV10 gave the saddles' heights over their two ends within 0.008 eV of this program's on average (1.0% of their mean size), and 0.04 eV at worst."], "outcome": "The top is a saddle that was converged on DFT's forces, with a negative curvature along its mode. DFT relaxations from its two sides gave the structures before and after it. Those could stop at 0.05 eV/Å, so either may be a shelf and no true minimum. The saddle's mode hardly changes the reacting Si–H distance, so it's mainly another motion, such as a turn, a slide or an approach to the slab.", "top_above_the_reactants_eV": {"covered": {"rev-vdW-DF2": 0.3, "r²SCAN+rVV10": 0.3, "optB88-vdW": 0.36, "RPBE": 0.36, "range": "0.06 eV, 18% of their mean size (0.06 eV without RPBE)"}, "clean": {"rev-vdW-DF2": 0.3, "r²SCAN+rVV10": 0.28, "optB88-vdW": 0.36, "RPBE": 0.51}}, "top_above_the_free_molecule_eV": {"covered": {"rev-vdW-DF2": -0.22, "r²SCAN+rVV10": -0.23, "optB88-vdW": -0.33, "RPBE": 0.67, "range": "1.00 eV, 276% of their mean size (0.11 eV without RPBE)", "signs": "differ, but only by RPBE's"}, "clean": {"rev-vdW-DF2": -0.11, "r²SCAN+rVV10": -0.15, "optB88-vdW": -0.13, "RPBE": 0.72}}, "rise_of_the_top_from_the_clean_face_eV": {"rev-vdW-DF2": -0.12, "r²SCAN+rVV10": -0.09, "optB88-vdW": -0.2, "RPBE": -0.05, "range": "0.15 eV, 130% of their mean size (0.11 eV without RPBE)", "signs": "agree"}, "rates": {"about": "By transition-state theory, at kT/h over the highest in free energy of the top and the two sides, with no tunnelling, diffusion or count of equivalent paths. Where two fragments meet, a constant is per site, and is to be multiplied by both coverages. The adsorbate's atoms vibrate harmonically on a rigid slab, with imaginary modes and those under 50 cm⁻¹ raised to that, which understates the entropy of what is loosely bound. They leave out the layer's own vibrations and the entropy of its arrangements. The products apart have no energy here, so no rise to them is counted.", "°C": [200, 300, 400], "forward": {"rev-vdW-DF2_zero_point_change_to_the_top_eV": -0.03, "rev-vdW-DF2_prefactor_over_the_top_at_300_°C_per_s": "8.5e+11", "log10_rate_constant_per_s": {"rev-vdW-DF2": [9.0, 9.5, 9.9], "r²SCAN+rVV10": [9.0, 9.5, 9.9], "optB88-vdW": [8.4, 9.0, 9.5], "RPBE": [8.4, 9.1, 9.5], "range": [0.6, 0.5, 0.4], "range_without_RPBE": [0.6, 0.5, 0.4]}}, "from_the_gas": {"about": "Of an ideal gas that is trapped at every collision, and then either leaves or takes this step, on 15 sites a nm². It assumes a free way to where the path begins, which may be a ready hole in the layer, so the real chance may be orders of magnitude lower.", "collisions_per_site_and_s_at_10_Pa": [6900.0, 6300.0, 5800.0], "log10_chance_per_collision_if_the_way_in_is_free": {"rev-vdW-DF2": [-1.9, -2.1, -2.3], "r²SCAN+rVV10": [-1.8, -2.0, -2.2], "optB88-vdW": [-0.8, -1.2, -1.5], "RPBE": [-11.4, -10.0, -9.0], "range": [10.6, 8.8, 7.5], "range_without_RPBE": [1.1, 0.9, 0.8]}}}, "in_rev-vdW-DF2": {"apart": {"SiHCl3*": "no bond to the slab", "H*": "H to 1 Si"}, "along_the_path": {"before": {"eV_against_the_top_on_the_structures_mesh": -0.16, "parting_Si2–H3_Å": 1.49, "bonded": "no bond to the slab"}, "top": {"eV_against_the_top_on_the_structures_mesh": 0.0, "parting_Si2–H3_Å": 1.55, "bonded": "H to 1 Ni"}, "after": {"eV_against_the_top_on_the_structures_mesh": -0.73, "parting_Si2–H3_Å": 2.81, "bonded": "Si to 1 Ni and 1 Si; H to 1 Ni and 1 Si"}}, "at_the_top": {"bonds_to_the_slab_Å": {"H3–Ni(s)": [1.65]}, "own_bonds_Å": {"Cl1–Si2": 2.07, "Si2–H3": 1.55, "Si2–Cl4": 2.07, "Si2–Cl5": 2.07}, "bader_charge_e": -0.14, "bader_charges_e": {"Cl1": -0.74, "Si2": 2.62, "H3": -0.56, "Cl4": -0.73, "Cl5": -0.73}, "work_function_eV": {"the_layer_alone": 3.83, "with_it": 4.03}, "wavenumbers_cm-1": "86i 18 32 41 70 100 154 171 202 397 518 526 543 1101 1671", "to_the_nearest_spectators_Å": ["Cl4–H(l) 2.94", "Si2–H(l) 3.05", "Cl5–H(l) 3.50"], "structure_Å": "Cl1 0.00 0.00 2.75; Si2 0.33 -2.04 2.69; H3 0.42 -3.00 1.47; Cl4 -1.15 -2.87 3.86; Cl5 2.17 -2.35 3.59; Ni(s) 0.18 -2.60 -0.11; H(l) -3.64 -4.43 3.70; H(l) 0.12 -5.05 2.29; H(l) 4.49 0.13 2.77"}}, "notes": ["Some of the clean face's values are from a cell of another width.", "In RPBE the reactant lies above the free molecule at this structure, so barriers and rates from that state mean little there."], "doubts": ["The barrier to getting through the layer from the gas has no estimate here, and may be what limits this step."], "run_times": ["a search for a fragment's layers with the learned potential PET-MAD (200 atoms): 2,948 s on 16 vCPUs (AMD EPYC).", "anneals by molecular dynamics, and relaxations with a learned potential, and not DFT (168 atoms): 89 s on one shared H100.", "relaxations with a learned potential, and not DFT (168 atoms): 2 s on one shared H100.", "rev-vdW-DF2 relaxation of a slab in our DFT code, 4 runs (168 atoms): 301 to 651 s each on 16 vCPUs (AMD EPYC).", "rev-vdW-DF2 single point on a slab in our DFT code, with a search for lower electronic states, 2 runs (168 atoms): 46 to 877 s each on 16 vCPUs (AMD EPYC).", "a search for a fragment's poses with the learned potential PET-MAD (125 atoms): 744 s on 16 vCPUs (Intel Xeon).", "a search for a step's saddles with the learned potential PET-MAD, 2 runs (125 to 173 atoms): 2,127 to 3,093 s each on 16 vCPUs (AMD EPYC, Intel Xeon).", "a search for a fragment's poses among spectators with the learned potential PET-MAD (173 atoms): 532 s on 16 vCPUs (AMD EPYC).", "rev-vdW-DF2 search for a saddle and its ends in our DFT code, with the learned potential PET-MAD choosing the steps (173 atoms): 2,816 s on 16 vCPUs (Intel Xeon).", "r²SCAN+rVV10 single point on a slab in our DFT code, with a search for lower electronic states, 2 runs (168 to 173 atoms): 458 to 475 s each on 16 vCPUs (AMD EPYC, Intel Xeon).", "optB88-vdW single point on a slab in our DFT code, with a search for lower electronic states, 2 runs (168 to 173 atoms): 131 to 404 s each on 16 vCPUs (AMD EPYC, Intel Xeon).", "RPBE single point on a slab in our DFT code, with a search for lower electronic states, 2 runs (168 to 173 atoms): 120 to 178 s each on 16 vCPUs (AMD EPYC, Intel Xeon).", "a run of our DFT code that needed more memory (173 atoms): 786 s on 16 vCPUs (AMD EPYC).", "rev-vdW-DF2 single point on a slab in our DFT code, with a search for lower electronic states (173 atoms): 448 s on 32 vCPUs (Intel Xeon).", "rev-vdW-DF2 force constants of an adsorbate by finite differences in our DFT code (173 atoms): 971 s on 16 vCPUs (AMD EPYC)."]}